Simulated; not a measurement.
{"formula": "AgGaO2", "space_group": "P6_3/mmc", "property": "elastic stiffness", "method": {"name": "r²SCAN, from the stresses under strains of about 1% with the atoms relaxed, at 0 K", "program": "dft", "known_error": "In our tests of r²SCAN on semiconductors and insulators without moments, the bulk modulus was typically 6% from the measured one (167 crystals), and the shear modulus 4%, mostly too high (57)."}, "notes": ["The constants are the independent ones, in Voigt's notation, with x along a and y in the plane of a and b.", "The first three moduli are a polycrystal's, as Hill's means of Reuss's and Voigt's bounds, and they give the sound speeds and the Debye temperature. The hydrostatic bulk modulus is a single crystal's, in the limit of zero pressure. The minimum conductivity is Cahill's estimate of what vibrations alone would carry in the same solid fully disordered, at high temperature, and isn't the crystal's.", "An elastically stable crystal can still have unstable vibrations.", "The remaining notes are on the crystal's structure and ground state.", "r²SCAN puts Cu's and Ag's filled d levels too high, so such a compound's gap is typically 0.8 to 1.5 eV too narrow, and can close."], "caution": "Some of these results are doubtful; see the notes after them.", "structure": {"cell": {"a": 2.984, "c": 12.418}, "sites": [["Ag", "2c", "1/3", "2/3", 0.25], ["Ga", "2a", 0, 0, 0], ["O", "4f", "1/3", "2/3", 0.0808]], "relaxed_in": "r²SCAN", "starting_structure": "a calculated one from the Open Quantum Materials Database"}, "values": {"bulk_modulus_GPa": 160, "shear_modulus_GPa": 48.9, "young_modulus_GPa": 133, "poisson_ratio": 0.36, "elastically_stable": true, "elastic_constants_GPa": {"C11": 259, "C12": 94.9, "C13": 79.8, "C33": 449, "C44": 13.8}, "density_g_per_cm3": 7.27, "hydrostatic_bulk_modulus_GPa": 157, "bulk_modulus_bounds_GPa": [157, 164], "shear_modulus_bounds_GPa": [28.4, 69.4], "universal_anisotropy_index": 7.3, "bulk_over_shear_modulus": 3.28, "young_moduli_along_x_y_z_GPa": [218, 218, 413], "linear_compressibilities_along_x_y_z_per_TPa": [2.53, 2.53, 1.33], "longitudinal_sound_speed_km_per_s": 5.57, "transverse_sound_speed_km_per_s": 2.59, "mean_sound_speed_km_per_s": 2.92, "debye_temperature_K": 380, "minimum_lattice_thermal_conductivity_W_per_m_K": 1.1}, "measured": ["Measured on AgGaO2 (3-layer polytype, R-3m): bulk modulus 169 GPa (powder, synchrotron XRD to 9.7 GPa).", "Measured on AgGaO2 (delafossite, R-3m): bulk modulus 172 GPa (powder, high-pressure X-ray diffraction)."], "ground_state": {"method": "r²SCAN", "program": "dft", "energy_above_hull_meV_per_atom": 0, "magnetic_order": "none"}, "notes_on_the_results": {"notes": ["The crystal is so anisotropic that its polycrystal's shear modulus, and what follows from that, is only a rough guide."]}, "run_times": {"this_property": ["r²SCAN relaxation in a fixed cell for the elastic constants, 2 runs (8 atoms, 300 k-points, 3 steps): 9 to 10 s each on 4 vCPUs (AMD EPYC).", "r²SCAN relaxation in a fixed cell for the elastic constants, 2 runs (8 atoms, 300 k-points): 9 s (4 steps) and 10 s (3 steps) on 16 vCPUs (AMD EPYC).", "Together these used 6.3 vCPU-minutes."]}}